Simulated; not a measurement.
{"formula": "CaSc2O4", "space_group": "Fd-3m", "property": "lattice thermal conductivity", "of": {"temperature_K": 300}, "method": {"name": "the phonons' Boltzmann equation with three-phonon, four-phonon and isotope scattering, and wave-like tunnelling between branches, on forces from r²SCAN", "program": "The DFT code, phono3py 4.13 and FourPhonon 1.3, with our own scripts for the force constants", "known_error": "In our test of r²SCAN near 300 K on 44 crystals that are bonded in three dimensions, it lay typically 13% above single crystals' measured values and 50% above polycrystals', and one in ten was off by a factor of 2."}, "notes": ["The conductivity is a mean over directions, for the perfect lattice as it is at 0 K, whether or not that survives to this temperature.", "The force constants were fitted to the forces in 44 randomly displaced supercells, with Born charges found by perturbation theory with r²SCAN.", "The strongest bonds set the cubic forces' share, which says little of a loosely held atom.", "The carriers' medians are weighted by the heat that each mode carries, and that of the free path needn't be the product of the other two. These medians follow whichever modes still carry the heat, so more scattering can raise them.", "Branches are counted from the lowest at each wavevector.", "The phonons' mesh has 729 wavevectors, and a listed mode's share of the heat is that of all its equivalent wavevectors together. The modes nearest Γ also stand for the longer waves that the mesh misses, so their shares, and those of the lowest frequencies, depend on the mesh.", "Tunnelling between branches is in the conductivity, and is left out of the shares of the heat and of the medians.", "The crystal is taken as perfectly ordered, and any mixing of its elements on one kind of site, as in a solid solution, would usually lower the conductivity, and greatly if their masses differ widely.", "Wavevectors q are in the reciprocal axes of the conventional cell.", "The remaining notes are on the crystal's structure and ground state.", "The gap in r²SCAN is typically 20 to 30% too narrow, by our tests."], "values": {"conductivity_W_per_m_K": 14, "isotopically_pure_conductivity_W_per_m_K": 14, "conductivity_in_100_nm_grains_W_per_m_K": 8.2, "frequency_below_which_heat_is_carried_in_100_nm_grains_cm-1": {"50%": 106, "90%": 301}, "percent_of_heat_by_the_lowest_three_branches_in_100_nm_grains": 69, "lattice_thermal_diffusivity_mm2_per_s": 5.6, "isochoric_heat_capacity_MJ_per_m3_K": 2.43, "heat_carriers": {"median_free_path_nm": 62, "median_speed_km_per_s": 4.1, "median_lifetime_ps": 12, "percent_of_heat_capacity_that_carries_half_the_heat": 1.0}, "frequency_below_which_heat_is_carried_cm-1": {"50%": 84, "90%": 239}, "percent_of_heat_by_frequency_cm-1": {"0 to 50": 15, "50 to 100": 44, "100 to 150": 21, "150 to 200": 5, "200 to 250": 6, "250 to 300": 3, "300 to 350": 2, "over 350": 4}, "percent_of_heat_by_branch": {"1": 25, "2": 32, "3": 23, "4": 1, "5": 2, "6": 2, "7 to 42": 15}, "modes_that_carry_the_most_heat": [{"branch": 3, "at": "q = (1/9, 1/9, 1/9)", "equivalent_wavevectors": 8, "frequency_cm-1": 60, "speed_km_per_s": 8.4, "lifetime_ps": 33, "percent_of_heat": 7.9}, {"branch": 3, "at": "q = (1/3, 1/9, 1/9)", "equivalent_wavevectors": 24, "frequency_cm-1": 106, "speed_km_per_s": 7.4, "lifetime_ps": 10, "percent_of_heat": 4.1}, {"branch": 3, "at": "q = (2/9, 0, 0)", "equivalent_wavevectors": 6, "frequency_cm-1": 60, "speed_km_per_s": 7.3, "lifetime_ps": 28, "percent_of_heat": 3.7}, {"branch": 1, "at": "q = (1/9, 1/9, 1/9)", "equivalent_wavevectors": 8, "frequency_cm-1": 25, "speed_km_per_s": 3.5, "lifetime_ps": 86, "percent_of_heat": 3.7}, {"branch": 2, "at": "q = (1/9, 1/9, 1/9)", "equivalent_wavevectors": 8, "frequency_cm-1": 25, "speed_km_per_s": 3.5, "lifetime_ps": 86, "percent_of_heat": 3.7}, {"branch": 1, "at": "q = (1/3, 1/9, 1/9)", "equivalent_wavevectors": 24, "frequency_cm-1": 53, "speed_km_per_s": 4.6, "lifetime_ps": 22, "percent_of_heat": 3.4}, {"branch": 2, "at": "q = (1/3, 1/9, 1/9)", "equivalent_wavevectors": 24, "frequency_cm-1": 58, "speed_km_per_s": 4.1, "lifetime_ps": 24, "percent_of_heat": 3.0}, {"branch": 2, "at": "q = (2/9, 2/9, 0)", "equivalent_wavevectors": 12, "frequency_cm-1": 55, "speed_km_per_s": 4.7, "lifetime_ps": 30, "percent_of_heat": 2.7}], "heat_capacity_weighted_anharmonic_linewidth_percent_of_frequency": 1.7, "cubic_forces_at_classical_thermal_displacements_percent_of_harmonic": 15, "four_phonon_percent_of_heat_carrying_phonons_scattering": 3, "tunnelling_percent_of_conductivity": 6}, "structure": {"origin_choice": 2, "cell": {"a": 9.068}, "sites": [["Ca", "8a", 0.125, 0.125, 0.125], ["Sc", "16d", 0.5, 0.5, 0.5], ["O", "32e", 0.2662, 0.2662, 0.2662]], "relaxed_in": "r²SCAN", "starting_structure": "a calculated one from the Open Quantum Materials Database"}, "ground_state": {"method": "r²SCAN", "program": "dft", "energy_above_hull_meV_per_atom": 25, "magnetic_order": "none"}, "notes_on_the_results": {"notes": ["The conductivity would be 3% higher without four-phonon scattering, and 1% lower in the relaxation-time approximation.", "Our own correction for the longest sound waves, which phono3py's mesh samples poorly, gives 12% of the conductivity.", "The grains' walls are taken to scatter every phonon. The conductivity in grains includes 0.65 W/(m K) of tunnelling, which was calculated again with the walls' scattering added to the modes' widths.", "Tunnelling isn't calculated again for the mean values without four-phonon scattering and with one isotope of each element, but is held at 0.77 W/(m K).", "By the fitted force constants, the lowest optical mode at Γ is 158 cm⁻¹, with 87% of its kinetic energy on Sc and 13% on O; and the lowest mode of the waves that double the cell, at L, is 89 cm⁻¹, moving the atoms mostly across the wavevector, with 52% of its kinetic energy on Sc, 34% on O and 14% on Ca. A mode can be low because its atoms are heavy, so these shares needn't show which atom is held most loosely.", "A separate calculation of its harmonic spectrum, by frozen waves, found no imaginary mode at its own wavevectors.", "The remaining notes are on the crystal's structure and ground state.", "The crystal lies 25 meV per atom above another structure of this formula, a measured one (COD 1528585) in space group Pnma."]}, "run_times": {"this_property": ["Drawing of randomly displaced supercells: 1 s on 4 vCPUs (AMD EPYC).", "r²SCAN single point, 16 runs: from 17 s (42 atoms, 4 k-points) to 27 s (42 atoms, 2×2×2 k-mesh) on 4 vCPUs (AMD EPYC), summing to 6.0 min.", "r²SCAN single point, 32 runs: from 6 s (70 atoms, 4 k-points) to 36 s (70 atoms, 12 k-points) on 16 vCPUs, summing to 7.2 min.", "r²SCAN DFPT permittivity and Born charges with their ground state (14 atoms, 4×4×4 k-mesh, further k-points of its own for the field's response): 19 s on 4 vCPUs (AMD EPYC).", "phono3py and FourPhonon, phonon Boltzmann transport with three-phonon scattering and randomly sampled four-phonon processes, after a fit of force constants to given forces (14 atoms, 729 three-phonon q-points): 92 s on 16 vCPUs (Intel Xeon).", "Together these used 2.7 vCPU-hours."]}}